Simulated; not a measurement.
{"formula": "C7H12AgBrN2O7S", "space_group": "P-1", "property": "electric field gradients and quadrupole couplings", "method": {"name": "r²SCAN+rVV10", "program": "dft", "known_error": "In our tests on 74 crystals, 83 quadrupole couplings of various elements lay typically 10% from the measured ones, and within 25% four times in five, though small ones can be far off."}, "notes": ["The gradients are for atoms at rest. Vzz is the tensor's principal value of largest size. A coupling is the size of eQVzz/h, for the isotope's tabulated quadrupole moment Q (Stone, IAEA, INDC(NDS)-0833, 2021). A site's number counts its element's sites in the structure's order.", "Our tests had no ²H, and no ¹⁴N in a molecule. Where water or a CH₃, NH₃ or NH₄ group turns, a measured coupling is an average, and can be far smaller.", "The remaining notes are on the crystal's structure and ground state.", "r²SCAN+rVV10 puts Cu's and Ag's filled d levels too high, so such a compound's gap is typically 0.6 to 1.1 eV too narrow, and can close."], "caution": "Some of these results are doubtful; see the notes after them.", "values": {"sites": {"Ag": {"Vzz_1e21_V_per_m2": -19.8, "asymmetry": 0.52}, "C1": {"Vzz_1e21_V_per_m2": 3.47, "asymmetry": 0.31}, "C2": {"Vzz_1e21_V_per_m2": -3.04, "asymmetry": 0.4}, "C3": {"Vzz_1e21_V_per_m2": 1.21, "asymmetry": 0.62}, "C4": {"Vzz_1e21_V_per_m2": -1.43, "asymmetry": 0.22}, "C5": {"Vzz_1e21_V_per_m2": 3.11, "asymmetry": 0.13}, "C6": {"Vzz_1e21_V_per_m2": 3.02, "asymmetry": 0.24}, "C7": {"Vzz_1e21_V_per_m2": 3.02, "asymmetry": 0.96}, "O1": {"Vzz_1e21_V_per_m2": 12.1, "asymmetry": 0.18, "isotope": "17O", "quadrupole_coupling_size_MHz": 7.49, "highest_NQR_line_MHz": 2.23}, "O2": {"Vzz_1e21_V_per_m2": -11.1, "asymmetry": 0.75, "isotope": "17O", "quadrupole_coupling_size_MHz": 6.88, "highest_NQR_line_MHz": 1.9}, "O3": {"Vzz_1e21_V_per_m2": 13.4, "asymmetry": 0.42, "isotope": "17O", "quadrupole_coupling_size_MHz": 8.32, "highest_NQR_line_MHz": 2.42}, "O4": {"Vzz_1e21_V_per_m2": 10.1, "asymmetry": 0.87, "isotope": "17O", "quadrupole_coupling_size_MHz": 6.23, "highest_NQR_line_MHz": 1.68}, "O5": {"Vzz_1e21_V_per_m2": -12.7, "asymmetry": 0.92, "isotope": "17O", "quadrupole_coupling_size_MHz": 7.89, "highest_NQR_line_MHz": 2.11}, "O6": {"Vzz_1e21_V_per_m2": 12.6, "asymmetry": 0.09, "isotope": "17O", "quadrupole_coupling_size_MHz": 7.79, "highest_NQR_line_MHz": 2.33}, "O7": {"Vzz_1e21_V_per_m2": 12.1, "asymmetry": 0.09, "isotope": "17O", "quadrupole_coupling_size_MHz": 7.48, "highest_NQR_line_MHz": 2.24}, "N1": {"Vzz_1e21_V_per_m2": -4.65, "asymmetry": 0.14, "isotope": "14N", "quadrupole_coupling_size_MHz": 2.3, "highest_NQR_line_MHz": 1.81}, "N2": {"Vzz_1e21_V_per_m2": 0.39, "asymmetry": 0.43, "isotope": "14N", "quadrupole_coupling_size_MHz": 0.191, "highest_NQR_line_MHz": 0.164}, "H1": {"Vzz_1e21_V_per_m2": 3.3, "asymmetry": 0.08, "isotope": "2H", "quadrupole_coupling_size_MHz": 0.228, "highest_NQR_line_MHz": 0.176}, "H2": {"Vzz_1e21_V_per_m2": 3.4, "asymmetry": 0.08, "isotope": "2H", "quadrupole_coupling_size_MHz": 0.235, "highest_NQR_line_MHz": 0.181}, "H3": {"Vzz_1e21_V_per_m2": 3.21, "asymmetry": 0.02, "isotope": "2H", "quadrupole_coupling_size_MHz": 0.222, "highest_NQR_line_MHz": 0.167}, "H4": {"Vzz_1e21_V_per_m2": 1.94, "asymmetry": 0.26, "isotope": "2H", "quadrupole_coupling_size_MHz": 0.134, "highest_NQR_line_MHz": 0.109}, "H5": {"Vzz_1e21_V_per_m2": 3.51, "asymmetry": 0.08, "isotope": "2H", "quadrupole_coupling_size_MHz": 0.242, "highest_NQR_line_MHz": 0.187}, "H6": {"Vzz_1e21_V_per_m2": 2.82, "asymmetry": 0.02, "isotope": "2H", "quadrupole_coupling_size_MHz": 0.195, "highest_NQR_line_MHz": 0.147}, "H7": {"Vzz_1e21_V_per_m2": 2.81, "asymmetry": 0.01, "isotope": "2H", "quadrupole_coupling_size_MHz": 0.194, "highest_NQR_line_MHz": 0.146}, "H8": {"Vzz_1e21_V_per_m2": 2.91, "asymmetry": 0.03, "isotope": "2H", "quadrupole_coupling_size_MHz": 0.201, "highest_NQR_line_MHz": 0.152}, "H9": {"Vzz_1e21_V_per_m2": 2.91, "asymmetry": 0.06, "isotope": "2H", "quadrupole_coupling_size_MHz": 0.201, "highest_NQR_line_MHz": 0.154}, "H10": {"Vzz_1e21_V_per_m2": 3.72, "asymmetry": 0.12, "isotope": "2H", "quadrupole_coupling_size_MHz": 0.257, "highest_NQR_line_MHz": 0.2}, "H11": {"Vzz_1e21_V_per_m2": 2.83, "asymmetry": 0.05, "isotope": "2H", "quadrupole_coupling_size_MHz": 0.196, "highest_NQR_line_MHz": 0.149}, "H12": {"Vzz_1e21_V_per_m2": 3.59, "asymmetry": 0.13, "isotope": "2H", "quadrupole_coupling_size_MHz": 0.248, "highest_NQR_line_MHz": 0.194}, "S": {"Vzz_1e21_V_per_m2": 1.2, "asymmetry": 0.04, "isotope": "33S", "quadrupole_coupling_size_MHz": 2.02, "highest_NQR_line_MHz": 1.01}, "Br": {"Vzz_1e21_V_per_m2": 74.6, "asymmetry": 0.07, "Vzz_axis": "towards a neighbouring C", "isotope": "79Br", "quadrupole_coupling_size_MHz": 557, "highest_NQR_line_MHz": 279}}}, "structure": {"cell": {"a": 7.501, "b": 9.533, "c": 9.418, "alpha": 94.06, "beta": 105.17, "gamma": 94.17}, "sites": [["Ag", "2i", 0.0704, 0.3703, 0.1957], ["C", "2i", 0.1845, 0.1368, 0.027], ["C", "2i", 0.2383, 0.955, 0.8418], ["C", "2i", 0.2471, 0.9976, 0.9904], ["C", "2i", 0.2987, 0.824, 0.8076], ["C", "2i", 0.3122, 0.9083, 0.0997], ["C", "2i", 0.3637, 0.7361, 0.9176], ["C", "2i", 0.3675, 0.7788, 0.0624], ["O", "2i", 0.1029, 0.7678, 0.5327], ["O", "2i", 0.1292, 0.2131, 0.9228], ["O", "2i", 0.1734, 0.0365, 0.7341], ["O", "2i", 0.1875, 0.173, 0.1596], ["O", "2i", 0.3113, 0.3842, 0.4497], ["O", "2i", 0.3618, 0.6304, 0.6285], ["O", "2i", 0.4196, 0.8754, 0.58], ["N", "2i", 0.0623, 0.45, 0.7463], ["N", "2i", 0.2178, 0.1001, 0.4475], ["H", "2i", 0.1017, 0.3874, 0.8302], ["H", "2i", 0.02, 0.6136, 0.3413], ["H", "2i", 0.0837, 0.094, 0.4536], ["H", "2i", 0.1438, 0.1249, 0.7891], ["H", "2i", 0.1772, 0.484, 0.7157], ["H", "2i", 0.2185, 0.1, 0.3383], ["H", "2i", 0.2895, 0.0209, 0.4976], ["H", "2i", 0.2791, 0.198, 0.4956], ["H", "2i", 0.3208, 0.9416, 0.2137], ["H", "2i", 0.3163, 0.4763, 0.5029], ["H", "2i", 0.4124, 0.6364, 0.8897], ["H", "2i", 0.4258, 0.3822, 0.4189], ["S", "2i", 0.2945, 0.7721, 0.6222], ["Br", "2i", 0.4477, 0.6556, 0.2117]], "relaxed_in": "r²SCAN+rVV10", "starting_structure": "a measured one from the Crystallography Open Database"}, "ground_state": {"method": "r²SCAN+rVV10", "program": "dft", "energy_above_hull_meV_per_atom": 168, "magnetic_order": "none"}, "notes_on_the_results": {"notes": ["By Löwdin's projections, Br's p orbital along the axis of Vzz holds 1.20 electrons, and the two across it 1.95 each on average. These counts move charge from anions to cations, so they compare only between sites with like neighbours, and to about 0.03 electron. In our tests such counts followed large changes of a gradient, but not always those of about 10%.", "Where the asymmetry is near 1, Vzz's sign and axis say little."]}, "run_times": {"this_property": ["r²SCAN+rVV10 single point with electric field gradients (62 atoms, 72 k-points): 65 s on 16 vCPUs (Intel Xeon).", "r²SCAN+rVV10 single point (62 atoms, 72 k-points): 96 s on 16 vCPUs (Intel Xeon).", "Together these used 43 vCPU-minutes."]}}